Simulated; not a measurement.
{"formula": "Sc4Ta2In3C3", "space_group": "C2/c", "property": "electric field gradients and quadrupole couplings", "method": {"name": "r²SCAN", "program": "dft", "known_error": "In our tests on 74 crystals, 83 quadrupole couplings of various elements lay typically 10% from the measured ones, and within 25% four times in five, though small ones can be far off."}, "notes": ["The gradients are for atoms at rest. Vzz is the tensor's principal value of largest size. A coupling is the size of eQVzz/h, for the isotope's tabulated quadrupole moment Q (Stone, IAEA, INDC(NDS)-0833, 2021). A site's number counts its element's sites in the structure's order.", "Spin–orbit coupling is left out, which can move the gradients at and beside Ta and In. In our tests it moved some heavy elements' by next to nothing, and Bi's in Bi₂Se₃ by over half."], "caution": "Some of these results are doubtful; see the notes after them.", "structure": {"cell": {"a": 9.867, "b": 5.708, "c": 15.086, "beta": 103.02}, "sites": [["Sc", "8f", 0.1125, 0.0724, 0.0853], ["Sc", "8f", 0.2153, 0.0899, 0.4147], ["Ta", "8f", 0.0632, 0.4118, 0.9263], ["In", "4e", 0, 0.8919, 0.25], ["In", "8f", 0.1536, 0.4298, 0.2477], ["C", "4c", 0.25, 0.25, 0], ["C", "8f", 0.0776, 0.2672, 0.5]], "relaxed_in": "r²SCAN", "starting_structure": "a calculated one from the Open Quantum Materials Database"}, "values": {"sites": {"Sc1": {"Vzz_1e21_V_per_m2": 1.6, "asymmetry": 0.62, "isotope": "45Sc", "quadrupole_coupling_size_MHz": 8.5, "highest_NQR_line_MHz": 1.75}, "Sc2": {"Vzz_1e21_V_per_m2": 1.56, "asymmetry": 0.56, "isotope": "45Sc", "quadrupole_coupling_size_MHz": 8.28, "highest_NQR_line_MHz": 1.72}, "Ta": {"Vzz_1e21_V_per_m2": 15.4, "asymmetry": 0.34, "isotope": "181Ta", "quadrupole_coupling_size_MHz": 1180, "highest_NQR_line_MHz": 250}, "In1": {"Vzz_1e21_V_per_m2": -26.8, "asymmetry": 0.27, "Vzz_axis": "at 89° to its shortest bond (to In)", "isotope": "115In", "quadrupole_coupling_size_MHz": 500, "highest_NQR_line_MHz": 82.8}, "In2": {"Vzz_1e21_V_per_m2": -26.2, "asymmetry": 0.27, "Vzz_axis": "at 89° to its shortest bond (to In)", "isotope": "115In", "quadrupole_coupling_size_MHz": 490, "highest_NQR_line_MHz": 81.2}, "C1": {"Vzz_1e21_V_per_m2": -1.15, "asymmetry": 0.29}, "C2": {"Vzz_1e21_V_per_m2": 0.82, "asymmetry": 0.29}}}, "ground_state": {"method": "r²SCAN", "program": "dft", "energy_above_hull_meV_per_atom": 19, "magnetic_order": "none"}, "notes_on_the_results": {"notes": ["By Löwdin's projections, In1's p orbital along the axis of Vzz holds 1.10 electrons, and the two across it 0.65 each on average; In2's p orbital along the axis of Vzz holds 1.10 electrons, and the two across it 0.64 each on average. These counts move charge from anions to cations, so they compare only between sites with like neighbours, and to about 0.03 electron. In our tests such counts followed large changes of a gradient, but not always those of about 10%.", "At Sc1, Sc2, Ta, C1 and C2, a coarser mesh of k-points may change the gradient by up to a quarter, or by 0.04 × 10²¹ V/m² where it is small."]}, "run_times": {"this_property": ["r²SCAN single point with electric field gradients, 2 runs (24 atoms): 30 s (225 k-points) and 49 s (484 k-points) on 16 vCPUs (Intel Xeon).", "r²SCAN single point (24 atoms, 225 k-points): 48 s on 16 vCPUs (Intel Xeon).", "Together these used 34 vCPU-minutes."]}}